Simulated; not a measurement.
{"formula": "Cs3La2AcSe6", "space_group": "C2/m", "property": "electric field gradients and quadrupole couplings", "method": {"name": "r²SCAN+rVV10", "program": "dft", "known_error": "In our tests on 74 crystals, 83 quadrupole couplings of various elements lay typically 10% from the measured ones, and within 25% four times in five, though small ones can be far off."}, "notes": ["The gradients are for atoms at rest. Vzz is the tensor's principal value of largest size. A coupling is the size of eQVzz/h, for the isotope's tabulated quadrupole moment Q (Stone, IAEA, INDC(NDS)-0833, 2021). A site's number counts its element's sites in the structure's order.", "We haven't compared a gradient at Ac with measurement, so the known error doesn't cover it.", "The values leave out spin–orbit coupling.", "The remaining notes are on the crystal's structure and ground state.", "The gap in r²SCAN+rVV10 is typically 20 to 30% too narrow, by our tests.", "With spin–orbit coupling a gap in r²SCAN+rVV10 is usually too narrow, so it needn't be nearer the real one than the gap without."], "structure": {"cell": {"a": 7.799, "b": 13.507, "c": 8.724, "beta": 107.34}, "sites": [["Cs", "2a", 0, 0, 0], ["Cs", "4g", 0, 0.3346, 0], ["La", "4h", 0, 0.1668, 0.5], ["Ac", "2d", 0, 0.5, 0.5], ["Se", "4i", 0.2241, 0, 0.6947], ["Se", "8j", 0.2355, 0.3296, 0.6953]], "relaxed_in": "r²SCAN+rVV10", "starting_structure": "a calculated one from the Alexandria database"}, "values": {"sites": {"Cs1": {"Vzz_1e21_V_per_m2": -10.8, "asymmetry": 0.04, "isotope": "133Cs", "quadrupole_coupling_size_MHz": 0.894, "highest_NQR_line_MHz": 0.192}, "Cs2": {"Vzz_1e21_V_per_m2": -10.7, "asymmetry": 0.01, "isotope": "133Cs", "quadrupole_coupling_size_MHz": 0.886, "highest_NQR_line_MHz": 0.19}, "La": {"Vzz_1e21_V_per_m2": 4.23, "asymmetry": 0.02, "Vzz_axis": "at 57° to its shortest bond (to Se)", "isotope": "139La", "quadrupole_coupling_size_MHz": 21.1, "highest_NQR_line_MHz": 4.52}, "Ac": {"Vzz_1e21_V_per_m2": 13.1, "asymmetry": 0.02}, "Se1": {"Vzz_1e21_V_per_m2": -0.72, "asymmetry": 0.6}, "Se2": {"Vzz_1e21_V_per_m2": -0.7, "asymmetry": 0.71}}}, "ground_state": {"method": "r²SCAN+rVV10", "program": "dft", "energy_above_hull_meV_per_atom": 2, "magnetic_order": "none"}, "run_times": {"this_property": ["r²SCAN+rVV10 single point with electric field gradients (12 atoms, 100 k-points): 13 s on 16 vCPUs (AMD EPYC)."]}}